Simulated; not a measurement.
{"formula": "Sr2ZnSbAs", "space_group": "Cmc2_1", "property": "Bader charges", "method": {"name": "r²SCAN+rVV10, with Bader's analysis of the density", "program": "our DFT code", "known_error": "In our tests on over 100 crystals, our DFT code's and VASP's mean charges of an element differed by 0.01 e in the median, and by about 0.3 e at most, in perchlorates, where our DFT code's match a calculation with all the electrons."}, "notes": ["A Bader charge is not an oxidation state: in a salt it's usually smaller, and in an alloy it also counts how the atoms share the space.", "Our own script averages the atoms' charges, and gives any maximum of the density on a bond between two like atoms of a non-metal or metalloid to those atoms.", "The values leave out spin–orbit coupling."], "caution": "The crystal's structure or ground state is in some doubt; see the notes after the results.", "values": {"mean_charges_e": {"Sr": 1.42, "Zn": 0.16, "Sb": -1.34, "As": -1.66}, "mean_basin_volumes_Å3": {"Sr": 20.6, "Zn": 19.8, "Sb": 48.4, "As": 38.9}}, "structure": {"cell": {"a": 4.412, "b": 18.491, "c": 7.268}, "sites": [["Sr", "4a", 0, 0.0122, 0], ["Sr", "4a", 0, 0.1946, 0.2496], ["Zn", "4a", 0, 0.3747, 0.0809], ["Sb", "4a", 0, 0.1657, 0.7494], ["As", "4a", 0, 0.428, 0.7753]], "relaxed_in": "r²SCAN+rVV10", "starting_structure": "a calculated one, made by putting other elements into a structure from the Materials Project or the Crystallography Open Database and relaxing it with the learned potential PET-OMat"}, "ground_state": {"method": "r²SCAN+rVV10", "program": "our DFT code", "energy_above_hull_meV_per_atom": 2, "magnetic_order": "none"}, "notes_on_the_results": {"notes": ["The remaining notes are on the crystal's structure and ground state.", "In r²SCAN+rVV10, a gap as narrow as this crystal's is often half the real one, or less."]}, "run_times": {"this_property": ["Our DFT code, r²SCAN+rVV10 single point with Bader charges (10 atoms, 120 k-points): 46 s on 4 vCPUs (AMD EPYC)."]}}